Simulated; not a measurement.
{"formula": "CuMnI4", "space_group": "I-4", "property": "electric field gradients and quadrupole couplings", "method": {"name": "r²SCAN+U+rVV10 (U = 1.7 eV on Mn)", "program": "dft", "known_error": "In our tests on 74 crystals, none a known magnet or with a U, 83 quadrupole couplings lay typically 10% from the measured ones, but small ones can be far off, and in four salts with nearly degenerate d orbitals Fe's Mössbauer splittings were mostly 1.6 to 3 times too large."}, "notes": ["The gradients are for atoms at rest. Vzz is the tensor's principal value of largest size. A coupling is the size of eQVzz/h, for the isotope's tabulated quadrupole moment Q (Stone, IAEA, INDC(NDS)-0833, 2021).", "Spin–orbit coupling is left out, which can move the gradients at and beside I. In our tests it moved some heavy elements' by next to nothing, and Bi's in Bi₂Se₃ by over half.", "The gradients are those of the magnetic state, whose order, uneven filling of the orbitals or slight distortion can give a site a gradient or an asymmetry that the structure's symmetry forbids. Where it makes a site's atoms differ, the largest is given. An NQR line leaves out the hyperfine field of that order, which would split it.", "The remaining notes are on the crystal's structure and ground state.", "r²SCAN binds monovalent Cu in halides too weakly against divalent Cu and the metal, by 0.3 to 0.5 eV for each Cu atom in our tests against measurement. So it makes the real CuCl, CuBr and CuI unstable, and halides with less Cu too stable.", "r²SCAN+U+rVV10 can choose the wrong magnetic order, or give one to a crystal that really has none."], "caution": "Some of these results are doubtful; see the notes after them.", "values": {"sites": {"Cu": {"Vzz_1e21_V_per_m2": -4.64, "asymmetry": 0.0, "Vzz_axis": "along c", "isotope": "63Cu", "quadrupole_coupling_size_MHz": 24.7, "highest_NQR_line_MHz": 12.3}, "Mn": {"Vzz_1e21_V_per_m2": 0.77, "asymmetry": 0.0, "isotope": "55Mn", "quadrupole_coupling_size_MHz": 6.12, "highest_NQR_line_MHz": 1.84}, "I": {"Vzz_1e21_V_per_m2": -24.0, "asymmetry": 0.93, "isotope": "127I", "quadrupole_coupling_size_MHz": 400, "highest_NQR_line_MHz": 107}}}, "structure": {"cell": {"a": 6.115, "c": 11.273}, "sites": [["Cu", "2a", 0, 0, 0], ["Mn", "2c", 0, 0.5, 0.25], ["I", "8g", 0.2639, 0.2385, 0.1213]], "relaxed_in": "r²SCAN+U+rVV10 (U = 1.7 eV on Mn)", "starting_structure": "a calculated one from the Alexandria database"}, "ground_state": {"method": "r²SCAN+U+rVV10", "program": "dft", "energy_above_hull_meV_per_atom": 75, "magnetic_order": "ferrimagnetic"}, "notes_on_the_results": {"notes": ["By Löwdin's projections, Cu's d orbitals hold 9.70 electrons, and dxy + dx²−y² − (dxz + dyz)/2 − dz² is −0.13, with z along the axis of Vzz. These counts move charge from anions to cations, so they compare only between sites with like neighbours, and to about 0.03 electron. A positive imbalance makes Vzz more positive, but uneven p orbitals, which aren't counted, often outweigh it.", "At Mn and I, a coarser mesh of k-points may change the gradient by up to a quarter, or by 0.04 × 10²¹ V/m² where it is small.", "Where the asymmetry is near 1, Vzz's sign and axis say little.", "The remaining notes are on the crystal's structure and ground state.", "The Mn ions lie on a symmetry axis and, by a rough count from the net moment, may have their d level partly filled. Uniform strains that split it led to no clearly lower state, but no run started from a Jahn–Teller distortion that alternates from ion to ion. So r²SCAN+U+rVV10 could have missed a gap that needs such a distortion, or an order of the orbitals or charges.", "The electrons with a U may settle in several states, and this is the lowest that a search found in this cell.", "The crystal comes out as a metal with its U, which suits insulators: a U favours moments, and an order of charges or orbitals that would open a gap can be missed."]}, "run_times": {"this_property": ["r²SCAN+U+rVV10 single point with electric field gradients, 2 runs (6 atoms, spin-polarised): 85 s (972 k-points) and 4.2 min (2,000 k-points) on 16 vCPUs (Intel Xeon).", "r²SCAN+U+rVV10 single point (6 atoms, 432 k-points, spin-polarised): 61 s on 16 vCPUs (Intel Xeon).", "Together these used 1.8 vCPU-hours."]}}